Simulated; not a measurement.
{"formula": "Ba3SrPd8", "space_group": "R3m", "property": "orbital make-up of the electronic states", "method": {"name": "r²SCAN, with Löwdin's projections of the states", "program": "our DFT code", "known_error": "In our tests on 61 crystals, our DFT code and VASP agreed within 0.05 eV on a centre and 1 point on a share nine times in ten, but another choice of orbitals often changes a share by 10 to 60% of itself, and typically moves a centre by 0.1 eV, or by 0.3 for an early metal's d and 0.7 for a metal's p."}, "notes": ["Our DFT code projects the states on free atoms' orbitals, made orthogonal by Löwdin's method, and our own script averages over energy, so counts and shares are approximate.", "A shell's centre is the mean energy of the middle 80% of its filled states, over all its element's atoms, and its marks are the means around their 10% and 90% points. Its count includes its share of the bonds, so a formally empty shell has one too.", "Energies are from the Fermi level, and states are counted down to −12 eV, or −17 for Ba 5p. A shell may have gaps between its marks, so its centre is a mean and needn't be a level. Weight in a distant band can pull a mark far out, and the centre too.", "Densities of states are of both spins, and are converged to about 5%, except beside narrow peaks and in dips. Those at the Fermi level are averaged over about 0.1 eV, so beside a steep edge they take in its tail.", "The empty d shells of Ba and Sr are projected on for the shares, and not for the counts.", "The d shells of Ba and Sr are wide enough to take in part of the neighbours' states, so their weight at the Fermi level can be too high.", "These states are calculated without spin–orbit coupling, which would split Ba 5p."], "caution": "Some of these results are doubtful; see the notes after them.", "values": {"filled_shells": {"Ba 5p": {"electrons_per_atom": 5.9, "centre_eV": -13.97, "lower_mark_eV": -14.7, "upper_mark_eV": -12.8}, "Pd 4d": {"electrons_per_atom": 9.5, "centre_eV": -2.77, "lower_mark_eV": -4.1, "upper_mark_eV": -1.5}}, "states_at_the_fermi_level_per_eV_per_atom": 0.28, "mean_states_per_eV_per_atom_in_ranges_from_the_fermi_level": {"−1.5 to 0 eV": 0.48, "−0.3 to 0 eV": 0.093, "0 to 0.3 eV": 0.42, "0 to 1.5 eV": 0.47}, "shares_at_the_fermi_level_percent": {"Ba 5d": 28, "Pd 4d": 27, "Sr 4d": 5, "the rest": 41}, "states_at_the_fermi_level_per_eV_per_atom_of_its_element": {"Ba 5d": 0.31, "Sr 4d": 0.16, "Pd 4d": 0.11}}, "structure": {"cell": {"a": 5.639, "c": 27.646}, "sites": [["Ba", "3a", 0, 0, 0], ["Ba", "3a", 0, 0, 0.125], ["Ba", "3a", 0, 0, 0.5004], ["Sr", "3a", 0, 0, 0.6254], ["Pd", "3a", 0, 0, 0.3124], ["Pd", "3a", 0, 0, 0.8128], ["Pd", "9b", 0.1665, 0.8335, 0.8971], ["Pd", "9b", 0.1673, 0.8327, 0.395]], "relaxed_in": "r²SCAN", "starting_structure": "a calculated one from the Alexandria database"}, "ground_state": {"method": "r²SCAN", "program": "our DFT code", "energy_above_hull_meV_per_atom": 7, "magnetic_order": "none"}, "notes_on_the_results": {"notes": ["Within 1.5 eV of the Fermi level the density of states, per eV and atom and averaged over about 0.1 eV, is highest (1.48) at the lower end of that range. Within 1.5 eV of the Fermi level it is lowest (0.056) at −0.20 eV.", "The rest of the states lies in shells that aren't named, such as most elements' outer s, or in no orbital, as between the atoms. At the Fermi level it is so large that the named shells are a poor description. Most metals' empty p shells aren't projected on, so their neighbours' counts and shares take in part of that weight."]}, "run_times": {"this_property": ["Our DFT code, r²SCAN single point with density of states, 2 runs (12 atoms, 8×8×8 k-mesh, 14×14×14 k-mesh for the density of states): 1.9 to 2.2 min each on 16 vCPUs (AMD EPYC).", "Of these, the runs added for the analysis of the shells (methods run: r²SCAN) used 30 vCPU-minutes.", "Of these, the runs added for the analysis of the Fermi level (methods run: r²SCAN) used 35 vCPU-minutes.", "A calculation may also rest on runs that weren't added for it."]}}